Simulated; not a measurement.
{"formula": "EuMgH4", "space_group": "Cmc2_1", "property": "refractive index and optical absorption", "method": {"name": "r²SCAN by independent particles, moved to HSE06's gap, without excitons, local fields, phonons or spin–orbit coupling", "program": "dft", "known_error": "We have no test on magnets, and in our tests on 54 other crystals with direct gaps over 1.2 eV, it missed the refractive index measured below the gap by 3% on average."}, "notes": ["The onsets share the error of HSE06's gap. In our tests on three rock-salt chalcogenides of divalent europium, HSE06's gap was 1 to 1.5 eV narrower than the measured one, and we have no test on its other compounds.", "Coordinates of k are in the reciprocal axes of the conventional cell.", "The remaining notes are on the crystal's structure and ground state.", "r²SCAN can make the volume of a compound of divalent Eu 5% too small.", "r²SCAN puts europium's filled 4f states too high, so the real gap may be much wider than r²SCAN's.", "r²SCAN can choose the wrong magnetic order, or give one to a crystal that really has none."], "caution": "Some of these results are doubtful; see the notes after them.", "values": {"refractive_index_at_long_wavelengths": 2.24, "electronic_permittivity": 5.01, "refractive_index_at_589_nm": 3.06, "refractive_index_at_589_nm_by_polarisation": {"along a": 3.29, "along b": 2.99, "along c": 2.89}, "birefringence_at_long_wavelengths": 0.036, "birefringence_at_589_nm": 0.4, "abbe_number": null, "onset_of_direct_absorption_at_1_per_μm_eV": 1.99, "onset_above_band_gap_eV": 0.44, "onset_of_direct_absorption_at_10_per_μm_eV": 2.12, "direct_absorption_at_589_nm_per_μm": 8.7, "efficiency_of_an_ideal_solar_cell_0.5_μm_thick_by_direct_absorption_percent": 16.7}, "structure": {"cell": {"a": 3.863, "b": 13.105, "c": 5.542}, "sites": [["Eu", "4a", 0, 0.1516, 0], ["Mg", "4a", 0, 0.4163, 0.0505], ["H", "4a", 0, 0.068, 0.5965], ["H", "4a", 0, 0.2971, 0.2522], ["H", "4a", 0, 0.3322, 0.7725], ["H", "4a", 0, 0.4555, 0.4028]], "relaxed_in": "r²SCAN", "starting_structure": "a calculated one from the Materials Project"}, "ground_state": {"method": "r²SCAN", "program": "dft", "energy_above_hull_meV_per_atom": 0, "magnetic_order": "ferromagnetic"}, "notes_on_the_results": {"notes": ["Every transition is moved up by 1.53 eV, which makes the least direct gap 1.99 eV, as in HSE06. The band gap in HSE06 is 1.55 eV, and without phonons nothing is absorbed between the two.", "The transition across r²SCAN's least direct gap, at a point near k = (0.32, 0, 0), is weak: its Kane energy 2|p|²/m is 0.14 eV, as a mean over polarisations (0.23 along a, 0.05 along b and 0.13 along c). That is summed over the 2 transitions within about 0.03 eV of the lowest. No transition at that point up to 3.0 eV higher has a mean Kane energy of 1 eV.", "The polarisations' onsets lie close together: their spread, from where one reaches 1 per μm to where all do, is 0.02 eV.", "Up to 9 eV, the mean ε₂, smoothed, has peaks of 4.3 at 2.3 eV, 2.2 at 3.9 eV and 5.8 at 7.6 eV.", "Light of 589 nm lies above the direct gap, so the index there is the real part of a complex one, which we haven't tested and which can change fast with the wavelength. The mean index doesn't rise from 656 nm to 486, where it is 2.65 and 2.27, so it has no Abbe number.", "Sunlight (AM1.5G) offers 27.2 mA/cm² above the band gap of 1.55 eV, of which a film 500 nm thick on a mirror, with no reflection at its front, absorbs 14.7 by direct transitions. With only the radiative loss of a perfect absorber with that gap, a film's efficiency would be 16.7%. With so indirect a gap a real film also absorbs with a phonon's help, as silicon does, and could be far more efficient. That is as uncertain as the absorption near the edge.", "The shift exceeds the gap that it corrects, so the strength of the absorption near the edge is uncertain. Where that absorption is strong, the index is uncertain too, even at long wavelengths. In a magnet one shift for all transitions is crude, and those within an ion's own shell, which colour many such crystals, are missing. r²SCAN misplaces the f levels of Eu, so the transitions from or to them are unreliable.", "The remaining notes are on the crystal's structure and ground state.", "Learned potentials relaxed some other structures of this formula and put them higher, and DFT didn't calculate them, so one may still be lower."]}, "run_times": {"this_property": ["HSE06 single point with band energies (12 atoms, 48 k-points, bands at 4 k-points, spin-polarised): 29 s on 16 vCPUs (AMD EPYC).", "r²SCAN single point with independent-particle optics, 2 runs (12 atoms, 320 k-points, spin-polarised): 28 s (1 k-point for the optics, 39 empty bands) and 84 s (57 empty bands) on 16 vCPUs (AMD EPYC).", "Together these used 38 vCPU-minutes."]}}